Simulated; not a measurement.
{"series": "Crystals in Fm-3m with 1 Li, 1 Pt and 2 X in the primitive cell: Hall coefficients", "what_changes": "the element X, and at times its site or the structure's type", "about": "These values are gathered from the members' own records, and the series may have further members that aren't given here. A pair of members is compared in the methods that have both. The methods disagree on it if two put it in opposite orders, each by more than any stated margin, and it's otherwise too close to tell if one is within that margin. Signs are counted likewise. A percentage is null where the mean size is within the margin. Agreement between methods doesn't show that they're right.", "quantities": [{"quantity": "the mean weak-field Hall coefficient at 295 K, for equal mean free paths, in 1e-10 m³/C", "methods_and_checks": ["Plane-wave PAW DFT, on perfect crystals at zero pressure, some of which may really be disordered, or stable only at another pressure or temperature. The main method is r²SCAN. Every method takes the main one's 0 K lattice. The transport is semiclassical, and the scattering isn't calculated: all states are assumed to have equal paths. The mean is a third of the Hall tensor's trace, and is negative for electrons. Our Hall coefficients missed their lab check, which was fixed beforehand for equal paths. In 15 nonmagnetic compounds at room temperature, two of them silicides and none an aluminide, the main method's differed from the measured ones by a median 59%, with one sign wrong, and 5 of 14 elements' signs were wrong too. For equal times the compounds' differed by 57%, with no sign wrong. With the phonons' own scattering they differed by 39%, with no sign wrong, in the 14 that gave a value. Most of the measurements are of films or were read off figures, and three doubtful ones were left out. Other studies of three of our worst misses, which we looked for only afterwards, differ from those used by up to tenfold and lie nearer to ours, so these figures may overstate our errors up to twofold."], "members": [{"member": "LiPtAl2 (Fm-3m)", "r²SCAN": 2.34, "PBEsol": 2.27, "LAK": 2.35, "HSE06": 2.31, "r²SCAN with spin–orbit coupling": 2.52}, {"member": "LiPtGa2 (Fm-3m)", "r²SCAN": 2.22, "PBEsol": 1.85, "LAK": 2.08, "HSE06": 2.44, "r²SCAN with spin–orbit coupling": 2.41}, {"member": "LiPtIn2 (Fm-3m)", "r²SCAN": 2.42, "PBEsol": 2.69, "LAK": 2.49, "HSE06": 2.48, "r²SCAN with spin–orbit coupling": 2.69}], "agreement": {"margin": 0.05, "all methods": {"on_each_member's_sign": {"agree": 3, "disagree": 0}, "on_each_pair's_order": {"agree": 1, "disagree": 1, "too_close_to_tell": 1}}, "PBEsol against r²SCAN": {"on_each_member's_sign": {"agree": 3, "disagree": 0}, "on_each_pair's_order": {"agree": 3, "disagree": 0}, "mean_difference": -0.0567, "mean_absolute_difference_as_percent_of_the_mean_size": 10.2, "mean_absolute_difference_in_changes_between_members_as_percent_of_their_mean_size": 320.0}, "LAK against r²SCAN": {"on_each_member's_sign": {"agree": 3, "disagree": 0}, "on_each_pair's_order": {"agree": 3, "disagree": 0}, "mean_difference": -0.02, "mean_absolute_difference_as_percent_of_the_mean_size": 3.2, "mean_absolute_difference_in_changes_between_members_as_percent_of_their_mean_size": 105.0}, "HSE06 against r²SCAN": {"on_each_member's_sign": {"agree": 3, "disagree": 0}, "on_each_pair's_order": {"agree": 1, "disagree": 1, "too_close_to_tell": 1}, "mean_difference": 0.0833, "mean_absolute_difference_as_percent_of_the_mean_size": 4.4, "mean_absolute_difference_in_changes_between_members_as_percent_of_their_mean_size": 125.0}, "r²SCAN with spin–orbit coupling against r²SCAN": {"on_each_member's_sign": {"agree": 3, "disagree": 0}, "on_each_pair's_order": {"agree": 3, "disagree": 0}, "mean_difference": 0.213, "mean_absolute_difference_as_percent_of_the_mean_size": 9.2, "mean_absolute_difference_in_changes_between_members_as_percent_of_their_mean_size": 45.0}}}, {"quantity": "the mean weak-field Hall coefficient at 295 K, for equal relaxation times, in 1e-10 m³/C", "methods_and_checks": ["Plane-wave PAW DFT, on perfect crystals at zero pressure, some of which may really be disordered, or stable only at another pressure or temperature. The main method is r²SCAN. Every method takes the main one's 0 K lattice. The transport is semiclassical, and the scattering isn't calculated: all states are assumed to have equal times. The mean is a third of the Hall tensor's trace, and is negative for electrons. Our Hall coefficients missed their lab check, which was fixed beforehand for equal paths. In 15 nonmagnetic compounds at room temperature, two of them silicides and none an aluminide, the main method's differed from the measured ones by a median 59%, with one sign wrong, and 5 of 14 elements' signs were wrong too. For equal times the compounds' differed by 57%, with no sign wrong. With the phonons' own scattering they differed by 39%, with no sign wrong, in the 14 that gave a value. Most of the measurements are of films or were read off figures, and three doubtful ones were left out. Other studies of three of our worst misses, which we looked for only afterwards, differ from those used by up to tenfold and lie nearer to ours, so these figures may overstate our errors up to twofold."], "members": [{"member": "LiPtAl2 (Fm-3m)", "r²SCAN": 1.79, "PBEsol": 1.73, "LAK": 1.79, "HSE06": 1.76, "r²SCAN with spin–orbit coupling": 1.87}, {"member": "LiPtGa2 (Fm-3m)", "r²SCAN": 1.4, "PBEsol": 1.41, "LAK": 1.57, "HSE06": 1.36, "r²SCAN with spin–orbit coupling": 1.81}, {"member": "LiPtIn2 (Fm-3m)", "r²SCAN": 1.76, "PBEsol": 1.81, "LAK": 2.11, "HSE06": 1.69, "r²SCAN with spin–orbit coupling": 2.1}], "agreement": {"margin": 0.05, "all methods": {"on_each_member's_sign": {"agree": 3, "disagree": 0}, "on_each_pair's_order": {"agree": 2, "disagree": 1}}, "PBEsol against r²SCAN": {"on_each_member's_sign": {"agree": 3, "disagree": 0}, "on_each_pair's_order": {"agree": 2, "disagree": 0, "too_close_to_tell": 1}, "mean_difference": 0.0, "mean_absolute_difference_as_percent_of_the_mean_size": 2.4, "mean_absolute_difference_in_changes_between_members_as_percent_of_their_mean_size": 28.2}, "LAK against r²SCAN": {"on_each_member's_sign": {"agree": 3, "disagree": 0}, "on_each_pair's_order": {"agree": 2, "disagree": 0, "too_close_to_tell": 1}, "mean_difference": 0.173, "mean_absolute_difference_as_percent_of_the_mean_size": 10.5, "mean_absolute_difference_in_changes_between_members_as_percent_of_their_mean_size": 89.7}, "HSE06 against r²SCAN": {"on_each_member's_sign": {"agree": 3, "disagree": 0}, "on_each_pair's_order": {"agree": 2, "disagree": 0, "too_close_to_tell": 1}, "mean_difference": -0.0467, "mean_absolute_difference_as_percent_of_the_mean_size": 2.8, "mean_absolute_difference_in_changes_between_members_as_percent_of_their_mean_size": 10.3}, "r²SCAN with spin–orbit coupling against r²SCAN": {"on_each_member's_sign": {"agree": 3, "disagree": 0}, "on_each_pair's_order": {"agree": 2, "disagree": 0, "too_close_to_tell": 1}, "mean_difference": 0.277, "mean_absolute_difference_as_percent_of_the_mean_size": 16.8, "mean_absolute_difference_in_changes_between_members_as_percent_of_their_mean_size": 84.6}}}, {"quantity": "the mean weak-field Hall coefficient at 295 K, for the phonons' own scattering, in 1e-10 m³/C", "methods_and_checks": ["Plane-wave PAW DFT, on perfect crystals at zero pressure, some of which may really be disordered, or stable only at another pressure or temperature. The main method is r²SCAN. The linearised Boltzmann equation was solved at 295 K, at each functional's own 0 K lattice and without spin–orbit coupling, with harmonic phonons and their couplings from density-functional perturbation theory. It leaves out thermal expansion, anharmonicity, defects and all other scattering. The mean is a third of the Hall tensor's trace, and is negative for electrons. Our Hall coefficients missed their lab check, which was fixed beforehand for equal paths. In 15 nonmagnetic compounds at room temperature, two of them silicides and none an aluminide, the main method's differed from the measured ones by a median 59%, with one sign wrong, and 5 of 14 elements' signs were wrong too. For equal times the compounds' differed by 57%, with no sign wrong. With the phonons' own scattering they differed by 39%, with no sign wrong, in the 14 that gave a value. Most of the measurements are of films or were read off figures, and three doubtful ones were left out. Other studies of three of our worst misses, which we looked for only afterwards, differ from those used by up to tenfold and lie nearer to ours, so these figures may overstate our errors up to twofold."], "members": [{"member": "LiPtAl2 (Fm-3m)", "r²SCAN": 1.9, "PBEsol": 1.82, "RPBE": 1.88}, {"member": "LiPtGa2 (Fm-3m)", "r²SCAN": 1.22, "PBEsol": 1.21, "RPBE": 1.32}, {"member": "LiPtIn2 (Fm-3m)", "r²SCAN": 1.33, "PBEsol": 1.65, "RPBE": 2.01}], "agreement": {"margin": 0.05, "all methods": {"on_each_member's_sign": {"agree": 3, "disagree": 0}, "on_each_pair's_order": {"agree": 2, "disagree": 1}}, "PBEsol against r²SCAN": {"on_each_member's_sign": {"agree": 3, "disagree": 0}, "on_each_pair's_order": {"agree": 3, "disagree": 0}, "mean_difference": 0.0767, "mean_absolute_difference_as_percent_of_the_mean_size": 9.2, "mean_absolute_difference_in_changes_between_members_as_percent_of_their_mean_size": 58.8}, "RPBE against r²SCAN": {"on_each_member's_sign": {"agree": 3, "disagree": 0}, "on_each_pair's_order": {"agree": 2, "disagree": 1}, "mean_difference": 0.253, "mean_absolute_difference_as_percent_of_the_mean_size": 18.0, "mean_absolute_difference_in_changes_between_members_as_percent_of_their_mean_size": 102.9}}}, {"quantity": "the transverse magnetoresistance at 295 K, in 10 T and for a path of 10 nm, in %", "methods_and_checks": ["Plane-wave PAW DFT, on perfect crystals at zero pressure, some of which may really be disordered, or stable only at another pressure or temperature. The main method is r²SCAN. Every method takes the main one's 0 K lattice. The transport is semiclassical, and the scattering isn't calculated: all states are assumed to have equal paths. It's a mean over three axes at right angles, and has no lab check."], "members": [{"member": "LiPtAl2 (Fm-3m)", "r²SCAN": 0.54, "PBEsol": 0.56, "LAK": 0.53, "HSE06": 0.53, "r²SCAN with spin–orbit coupling": 0.35}, {"member": "LiPtGa2 (Fm-3m)", "r²SCAN": 0.96, "PBEsol": 0.97, "LAK": 0.97, "HSE06": 0.88, "r²SCAN with spin–orbit coupling": 0.59}, {"member": "LiPtIn2 (Fm-3m)", "r²SCAN": 1.0, "PBEsol": 1.1, "LAK": 1.1, "HSE06": 0.94, "r²SCAN with spin–orbit coupling": 0.56}], "agreement": {"margin": 0.01, "all methods": {"on_each_member's_sign": {"agree": 3, "disagree": 0}, "on_each_pair's_order": {"agree": 2, "disagree": 1}}, "PBEsol against r²SCAN": {"on_each_member's_sign": {"agree": 3, "disagree": 0}, "on_each_pair's_order": {"agree": 3, "disagree": 0}, "mean_difference": 0.0433, "mean_absolute_difference_as_percent_of_the_mean_size": 5.2, "mean_absolute_difference_in_changes_between_members_as_percent_of_their_mean_size": 19.6}, "LAK against r²SCAN": {"on_each_member's_sign": {"agree": 3, "disagree": 0}, "on_each_pair's_order": {"agree": 3, "disagree": 0}, "mean_difference": 0.0333, "mean_absolute_difference_as_percent_of_the_mean_size": 4.8, "mean_absolute_difference_in_changes_between_members_as_percent_of_their_mean_size": 23.9}, "HSE06 against r²SCAN": {"on_each_member's_sign": {"agree": 3, "disagree": 0}, "on_each_pair's_order": {"agree": 3, "disagree": 0}, "mean_difference": -0.05, "mean_absolute_difference_as_percent_of_the_mean_size": 6.0, "mean_absolute_difference_in_changes_between_members_as_percent_of_their_mean_size": 15.2}, "r²SCAN with spin–orbit coupling against r²SCAN": {"on_each_member's_sign": {"agree": 3, "disagree": 0}, "on_each_pair's_order": {"agree": 2, "disagree": 1}, "mean_difference": -0.333, "mean_absolute_difference_as_percent_of_the_mean_size": 40.0, "mean_absolute_difference_in_changes_between_members_as_percent_of_their_mean_size": 54.3}}}]}